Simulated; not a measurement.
{"formula": "LaYCu2GeSi", "space_group": "P3m1", "property": "band gap", "method": {"name": "HSE06, without phonons or spin–orbit coupling", "program": "dft", "known_error": "In our tests HSE06 closed several narrow gaps, of up to 0.3 eV, and an optical one of 0.75 eV. A zero can also be false where the real crystal has a lower symmetry."}, "values": {"band_gap_eV": 0.0}, "structure": {"cell": {"a": 4.206, "c": 7.928}, "sites": [["La", "1a", 0, 0, 0], ["Y", "1a", 0, 0, 0.4971], ["Cu", "1b", "1/3", "2/3", 0.2694], ["Cu", "1c", "2/3", "1/3", 0.7252], ["Ge", "1b", "1/3", "2/3", 0.7343], ["Si", "1c", "2/3", "1/3", 0.2626]], "relaxed_in": "r²SCAN", "starting_structure": "a calculated one from the Open Quantum Materials Database"}, "ground_state": {"method": "r²SCAN", "program": "dft", "energy_above_hull_meV_per_atom": 7, "band_gap_eV": 0.0, "magnetic_order": "none"}, "run_times": {"this_property": ["HSE06 single point with band energies (6 atoms, 196 k-points, bands at 3 k-points): 46 s on 16 vCPUs (AMD EPYC)."]}}